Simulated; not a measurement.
{"title": "A matched pair for the selective deposition of HfO₂: HfCl₄, with aniline as the inhibitor, on O-covered Ru and on SiO₂", "precursor": "HfCl₄ [hafnium tetrachloride]", "inhibitor": "aniline", "series": ["Selective deposition: HfCl₄ [hafnium tetrachloride], after aniline, on two surfaces. The first is each member in turn, and the second is amorphous SiO₂ with 4.1 OH per nm²"], "method": "Plane-wave PAW DFT, on periodic slabs. Learned potentials quenched any glass and proposed the poses and paths, and r²SCAN+rVV10 refined the lowest, so it gives the structures, bond lengths and charges. The other functionals' energies are single points on those structures, with hybrids only where the slab has a gap. A lower pose or path may exist, and only a few sorts of first reaction were searched. On a layer those were up to three sorts at what is left of the surface, and one attack on the inhibitor.", "known_errors": "Such calculations failed our test of whether they predict a measured selectivity. A kinetic rule, which we fixed beforehand, turned their energies into a call of growth on one surface, on the other, or with no selectivity. It was right for 22 of 50 published cases (44%), where always saying “no selectivity” is right for 25. Of the 25 selective cases it got 6 and had 3 backwards, and it called 9 of the other 25 selective. Where all the functionals agreed it was right for 19 of 38. On 24 further cases it got 11, as does that same guess. This tests the slabs, the energies and that rule together, and says nothing of any one energy's accuracy. The simpler comparisons of rates that are given here weren't tested themselves, and neither they nor the methods' agreement should be read as a forecast of whether or where a film grows. Each surface is one small, ideal patch, which is taken to stay as it is. A rate is that of the most reactive site that was found, however scarce, so a face with few such sites can seem as reactive as one with many. Steps, grain boundaries, dirt, later reactions, the precursor's decomposition in the gas and the growth of nuclei are left out, so a ratio of first steps' rates isn't a film's selectivity. This method's transition states missed our check against measurements: r²SCAN+rVV10 put 18 of 19, mostly of small molecules on silicon and metals, lower against the gas than experiments do, and was off by 0.38 eV on average (76% of their mean size, or 3.7 decades in a rate at 250 °C), and rev-vdW-DF2 by 0.30 eV (59%). A second check judged r²SCAN+rVV10's mean errors by pass marks that we fixed beforehand. Its measurements are mostly of small molecules, and its desorptions mostly of weakly bound ones, near 200 K. The 55 free-energy barriers to desorption from metals were 22% off, mostly too high, which passes, but is no better than guessing one value for all (rev-vdW-DF2 was 30% off, mostly too low, and misses). Without Au and Ag r²SCAN+rVV10's error is 32%, which would miss. The 31 on bare oxides and graphite were 18% off, which passes (rev-vdW-DF2 was 29% off, and misses). The 20 prefactors of desorption were 1.5 decades off, mostly too high, which only just passes, but is no better than guessing one value for all. The 16 free-energy barriers to a first reaction on metals were 26% off, mostly too low, which misses (rev-vdW-DF2 was 26% off, mostly too low, and misses). The 14 free-energy barriers to a layer's decomposition on metals were 51% off, mostly too high, which misses, and is no better than guessing one value for all (rev-vdW-DF2 was 50% off, and misses). The worst was four times too high, in a perfect layer that left its fragments no free site, and 3 more layers gave no value. The 10 chances that a precursor reacts at a collision were 4.2 decades off, too high in 8, which misses, and is no better than guessing one value for all (rev-vdW-DF2 was 4.0 decades off, too high in 8, and misses). About half of those references are our estimates from the dose that saturates a face, whereas the calculation is for its best site. The 12 chances that H₂ or CH₄ reacts at a collision with a metal were 1.6 decades off, too high in 12, which passes (rev-vdW-DF2 was 1.0 decades off, too high in 10, and passes). The 43 full layers' densities were 27% off, which misses. On metals the outcome was right for 42 of 43 molecules that react on heating, and 18 of 27 that leave whole, which misses. Another 5 of its slowest cases hadn't ended. No rate was checked for a precursor of Mo, Ru or Hf, on a native oxide, or for any precursor on a layer. The SiO₂ slab isn't in its lowest form. The values here count from the slab as it was prepared, unless they say otherwise.", "definitions": "Energies are electronic ones, in eV, with no zero-point term. A binding energy, a top and a reaction energy count from the surface and the molecule apart, and are negative where they lie lower. A reaction's top is its highest saddle, or what stands in for one, and its products may lie higher still. Its barrier is that top above the whole molecule's bound state, as it's given. No barrier was searched between that state and the gas or a path's start, so the desorption barrier is taken as the binding's size. A reaction's values are those of the site where its path was followed, and its product may lie lower at another. A table of the fastest reaction's rates takes each method's own fastest at each temperature. But on a layer each reaction's way in from the gas was followed too, and gives the top where it's the harder step. A star marks what is bound to the surface, and ·H a molecule or ligand that has taken up a hydrogen.", "rates": {"about": "Rates are by transition-state theory, from each named method's energies on r²SCAN+rVV10's structures, with a value for each temperature. The spread is the range of the methods' logarithms. rev-vdW-DF2 and optB88-vdW are close kin, so their agreement shows little. Gases are ideal, with their translation, rigid rotation, symmetry number and spin. Calculated vibrations are r²SCAN+rVV10's harmonic ones, of the whole molecule and of the surface's light atoms that it engages. A small imaginary one counts as real, and any under 50 cm⁻¹ is raised to that. Vibrations from the clean face are r²SCAN+rVV10's harmonic ones for the same sort of state without the inhibitor, so they leave out any entropy that crowding takes. Estimated vibrations come from a rule of ours, which turns a gas's rigid motions into soft vibrations and is fitted to calculated ones, so their prefactors are only typical ones. On 919 calculated states, most of them outside that fit, it misses the free energy's thermal part by 12% on average (about 13-fold in a rate at 280 °C), and by far more with bulky ligands, so it's shifted to match a like calculated state where there is one. Every site is taken to cover 0.2 nm², to match the calculated one, to ignore its neighbours and to trap each molecule that strikes it while it's empty. Desorption follows from that by detailed balance. “At once” marks a constant over kT/h, about 10¹³ s⁻¹, where this theory fails and no spread is given. A reaction's rate is how fast an unreacted site is converted for good, if that were its only reaction. A product can fall back until its by-product leaves, or until a further step uses it up, which is assumed to take a second. Only the time that a site spends unreacted is counted, so a rate can exceed that step's. An H atom that splits off an arriving molecule on a metal is assumed not to return. The rate includes the wait for a molecule, so it can't exceed the collisions, and methods that all reach that limit may still differ on the barrier. Tunnelling, other conformers and a weakly bound molecule's free gliding are left out, so the spread isn't the whole error. These are single steps on an ideal face, and not rates of growth.", "celsius": [150, 250, 350], "pressures_Pa": {"precursor": 10, "inhibitor": 100}}, "surfaces": {"O-covered Ru": {"is": "Ru(0001), with a quarter layer of O in hcp hollows (2×2)", "work_function_eV": {"r²SCAN+rVV10": 5.29}}, "SiO₂": {"is": "amorphous SiO₂ with 4.1 OH per nm²", "note": "This is one patch of 1.5 nm² of one glass, whose sites differ from each other and from other patches'. It has strained small rings, and hollows about 5 Å deep.", "slab's_band_edges_from_the_vacuum_eV": {"r²SCAN+rVV10": {"highest_filled": -8.15, "lowest_empty": -1.93}, "HSE06-D3(BJ)": {"highest_filled": -9.09, "lowest_empty": -1.75}}}}, "precursor_on_the_clean_surfaces": {"O-covered Ru": {"cell": "1.01 nm², 68 atoms before the gas, 3×3 k-points and 540 eV", "whole_molecule": {"held_by": "1 bond between its Hf and the face's O, 1 bond between its Hf and the face's Ru and 4 bonds between its Cl and the face's Ru", "shortest_distances_Å": {"its Hf to the face's O": 2.01, "its Hf to the face's Ru": 2.74, "its Cl to the face's Ru": 2.49}, "its_most_stretched_bond": "Hf–Cl, by 10%", "bader_charge_of_the_bound_molecule_e": 0.0, "binding_energy_eV": {"r²SCAN+rVV10": -2.82, "rev-vdW-DF2": -2.3, "optB88-vdW": -2.34, "spread": "0.52 eV (18%)"}, "vibrations": "calculated", "desorption": {"log10_prefactor_per_second_at_250_C": 16.9, "log10_rate_constant_per_second": {"r²SCAN+rVV10": [-15.4, -9.2, -5.0], "rev-vdW-DF2": [-9.2, -4.1, -0.8], "optB88-vdW": [-9.6, -4.5, -1.1], "spread": [6.2, 5.1, 4.2]}}}, "fastest_reaction_by_r²SCAN+rVV10_at_250_C": {"equation": "HfCl₄ → HfCl₃* + Cl*", "doubts": ["Its top is the highest structure on the lowest way through all that DFT's search calculated, and may be no true saddle.", "Some of these results are doubtful; see the notes after them."], "sort": "scission of its Hf–Cl bond", "lengths_at_its_top_Å": {"Hf–Cl, parting": 3.56}, "bader_charge_of_the_gas's_atoms_at_its_end_e": 0.06, "reaction_energy_eV": {"r²SCAN+rVV10": -2.74, "rev-vdW-DF2": -2.3, "optB88-vdW": -2.25, "spread": "0.49 eV (18%)"}, "vibrations": "calculated", "log10_prefactor_per_second_at_250_C": 12.6, "notes_on_the_results": {"doubts": ["An approximate top stands in for its transition state, so its rate is rough. By r²SCAN+rVV10 at 250 °C its product mostly falls back, so its rate rests on the assumed further step, and would be higher if that is quicker.", "Its reaction energy is that of a lower form of the product, to which no way was calculated."]}}}, "SiO₂": {"cell": "1.45 nm², 101 atoms before the gas, 1×1 k-points and 540 eV", "whole_molecule": {"held_by": "2 bonds between its Hf and the face's O and 2 hydrogen bonds between its Cl and the face's H", "shortest_distances_Å": {"its Hf to the face's O": 2.32, "its Cl to the face's H": 2.36}, "its_most_stretched_bond": "Hf–Cl, by 6%", "bader_charge_of_the_bound_molecule_e": -0.04, "binding_energy_eV": {"r²SCAN+rVV10": -1.32, "rev-vdW-DF2": -1.03, "optB88-vdW": -1.28, "HSE06-D3(BJ)": -1.36, "ωB97M-V": -1.44, "spread": "0.41 eV (31%)"}, "vibrations": "calculated", "desorption": {"log10_prefactor_per_second_at_250_C": 17.4, "log10_rate_constant_per_second": {"r²SCAN+rVV10": [3.0, 5.7, 7.6], "rev-vdW-DF2": [6.4, 8.5, 9.9], "optB88-vdW": [3.5, 6.2, 8.0], "HSE06-D3(BJ)": [2.5, 5.4, 7.3], "ωB97M-V": [1.6, 4.6, 6.7], "spread": [4.8, 3.9, 3.2]}}}, "fastest_reaction_by_r²SCAN+rVV10_at_250_C": {"equation": "O–H* + HfCl₄ → O–HfCl₃* + HCl", "sort": "exchange of its Cl with the face's O–H", "lengths_at_its_top_Å": {"O–H, parting": 1.39, "H–Cl, forming": 1.43, "Hf–O, forming": 2.1}, "reaction_energy_with_the_by_product_in_the_gas_eV": {"r²SCAN+rVV10": -0.56, "rev-vdW-DF2": -0.43, "optB88-vdW": -0.59, "HSE06-D3(BJ)": -0.66, "ωB97M-V": -0.67, "spread": "0.24 eV (43%)"}, "desorption_barrier_of_the_by_product_eV": {"r²SCAN+rVV10": 0.5, "rev-vdW-DF2": 0.4, "optB88-vdW": 0.49, "HSE06-D3(BJ)": 0.43, "ωB97M-V": 0.49, "spread": "0.10 eV (20%)"}, "vibrations": "calculated", "log10_prefactor_per_second_at_250_C": 12.5}}}, "inhibitor_on_the_clean_surfaces": {"O-covered Ru": {"cell": "1.01 nm², 68 atoms before the gas, 3×3 k-points and 540 eV", "whole_molecule": {"held_by": "1 bond between its N and the face's Ru", "shortest_distances_Å": {"its N to the face's Ru": 2.24}, "bader_charge_of_the_bound_molecule_e": 0.17, "binding_energy_eV": {"r²SCAN+rVV10": -1.77, "rev-vdW-DF2": -1.55, "optB88-vdW": -1.64, "spread": "0.22 eV (12%)"}, "vibrations": "calculated", "desorption": {"log10_prefactor_per_second_at_250_C": 17.9, "log10_rate_constant_per_second": {"r²SCAN+rVV10": [-1.8, 2.0, 4.5], "rev-vdW-DF2": [0.9, 4.2, 6.4], "optB88-vdW": [-0.2, 3.2, 5.6], "spread": [2.7, 2.2, 1.9]}}}, "fastest_reaction_by_r²SCAN+rVV10_at_250_C": {"equation": "aniline → NHPh* + H*, by N–H scission, with the H going to the face's O", "doubts": ["Some of these results are doubtful; see the notes after them."], "sort": "scission of its N–H bond at the face's O", "lengths_at_its_top_Å": {"N–H, parting": 3.76, "H–O, forming": 0.96}, "bader_charge_of_the_gas's_atoms_at_its_end_e": 0.28, "reaction_energy_eV": {"r²SCAN+rVV10": -1.05, "rev-vdW-DF2": -0.84, "optB88-vdW": -0.83, "spread": "0.22 eV (21%)"}, "vibrations": "calculated and estimated", "log10_prefactor_per_second_at_250_C": 12.6, "notes_on_the_results": {"doubts": ["By r²SCAN+rVV10 at 250 °C its H could return within a second, so its rate holds only if that H is carried off.", "Its saddle is very loose, or another motion's."]}}, "other_reactions": [{"equation": "aniline → C₆H₆N* + H*, by C–H scission, on the face's metal atoms", "doubts": ["Some of these results are doubtful; see the notes after them."], "r²SCAN+rVV10": {"reaction_energy_eV": -1.18}, "notes_on_the_results": {"doubts": ["Its reaction energy is that of a lower form of the product, to which no way was calculated."]}}, {"equation": "aniline → C₆H₇N*, with new covalent bonds", "doubts": ["Some of these results are doubtful; see the notes after them."], "r²SCAN+rVV10": {"reaction_energy_eV": -1.77}, "notes_on_the_results": {"doubts": ["At 250 °C its product mostly falls back.", "Its reaction energy is that of a lower form of the product, to which no way was calculated."]}}, {"equation": "aniline → NHPh* + H*, by N–H scission, on the face's metal atoms", "r²SCAN+rVV10": {"reaction_energy_eV": -1.06}}]}, "SiO₂": {"cell": "1.45 nm², 101 atoms before the gas, 1×1 k-points and 540 eV", "whole_molecule": {"held_by": "1 hydrogen bond between its N and the face's H", "shortest_distances_Å": {"its N to the face's H": 1.73}, "bader_charge_of_the_bound_molecule_e": 0.11, "binding_energy_eV": {"r²SCAN+rVV10": -1.13, "rev-vdW-DF2": -1.03, "optB88-vdW": -1.3, "HSE06-D3(BJ)": -1.16, "ωB97M-V": -1.17, "spread": "0.27 eV (24%)"}, "vibrations": "calculated", "desorption": {"log10_prefactor_per_second_at_250_C": 17.4, "log10_rate_constant_per_second": {"r²SCAN+rVV10": [5.1, 7.5, 9.0], "rev-vdW-DF2": [6.3, 8.5, 9.9], "optB88-vdW": [3.1, 5.8, 7.7], "HSE06-D3(BJ)": [4.7, 7.2, 8.8], "ωB97M-V": [4.7, 7.1, 8.7], "spread": [3.2, 2.7, 2.2]}}}, "fastest_reaction_by_r²SCAN+rVV10_at_250_C": {"equation": "OH* + aniline → NHPh* + H₂O", "doubts": ["Some of these results are doubtful; see the notes after them."], "sort": "condensation of its N–H with the face's O–H group", "lengths_at_its_top_Å": {"N–H, parting": 1.34, "O–H, parting": 1.34, "Si–N, forming": 1.85, "H–O, forming": 1.18}, "desorption_barrier_of_the_by_product_eV": {"r²SCAN+rVV10": 0.5, "rev-vdW-DF2": 0.38, "optB88-vdW": 0.46, "HSE06-D3(BJ)": 0.39, "ωB97M-V": 0.47, "spread": "0.12 eV (24%)"}, "vibrations": "calculated", "log10_prefactor_per_second_at_250_C": 11.8, "notes_on_the_results": {"doubts": ["An approximate top stands in for its transition state, so its rate is rough.", "Its top is a saddle that a separate search of ours found, and wasn't converged again here."]}}, "other_reactions": [{"equation": "aniline → NHPh* + H*, by N–H scission, opening one of the face's Si–O bonds", "r²SCAN+rVV10": {"reaction_energy_eV": -0.46}, "notes_on_the_results": {"doubts": ["At 250 °C its product mostly falls back."]}}]}}, "inhibitor_layers": {"O-covered Ru": {"form": "a layer of C₆H₆N from aniline, held by N–Ru and C–Ru bonds (aniline → C₆H₆N* + ½ H₂)", "molecules_in_the_cell": 7, "molecules_per_nm2": 4.0, "height_Å": 4.9, "bonds_to_the_face": {"N–Ru": {"for_each_molecule": 2.0, "mean_Å": 2.13}, "C–Ru": {"for_each_molecule": 0.6, "mean_Å": 2.5}}, "share_of_the_face_hidden_from_above": 0.94, "widest_opening_from_above_Å": 1.1, "widest_opening_with_one_missing_Å": 4.4, "energy_of_adding_the_first_eV": {"r²SCAN+rVV10": -1.16, "rev-vdW-DF2": -0.96, "optB88-vdW": -0.98, "spread": "0.20 eV (17%)"}}, "SiO₂": {"form": "a layer of C₆H₆N from aniline, held by N–Si bonds, in place of some of the face's OH (aniline + OH* → C₆H₆N* + H₂O)", "molecules_in_the_cell": 5, "molecules_per_nm2": 3.4, "height_Å": 3.9, "bonds_to_the_face": {"N–Si": {"mean_Å": 1.7}}, "hydrogen_bonds": {"the face's O–H to its N": {"for_each_molecule": 0.2, "mean_Å": 1.78}, "its N–H to the face's O": {"for_each_molecule": 0.2, "mean_Å": 2.17}}, "share_of_the_face_hidden_from_above": 0.81, "widest_opening_from_above_Å": 3.2, "widest_opening_with_one_missing_Å": 4.3, "energy_of_adding_the_first_eV": {"r²SCAN+rVV10": 0.11, "rev-vdW-DF2": 0.12, "optB88-vdW": -0.07, "HSE06-D3(BJ)": -0.05, "ωB97M-V": 0.0, "spread": "0.19 eV (173%)"}, "notes_on_the_results": {"doubts": ["By r²SCAN+rVV10 this form wouldn't be taken up in 100 s at 100 Pa and then stay for a second, between 100 and 300 °C, so the layer may not form.", "At 200 °C, with the inhibitor at 100 Pa and what it gives off at 0.1 Pa, this layer's free energy is about 0.4 eV a cell above that of a layer of 1 molecule, by r²SCAN+rVV10 and a lone molecule's thermal terms. So it would fill only with more of the inhibitor, or less of that gas."]}}}, "precursor_on_a_full_layer": {"O-covered Ru": {"cell": "1.76 nm², with 210 atoms in the slab and its layer, 2×2 k-points and a cutoff of 540 eV", "not_searched": ["The products of an attack at the N that anchors the inhibitor, with a ligand going to the face's Ru didn't keep their bonds as DFT relaxed them."], "whole_molecule": {"held_by": "no bond or hydrogen bond, going by distances", "shortest_distances_Å": {"its Hf to an inhibitor's C": 3.19}, "height_of_its_Hf_above_the_undisturbed_layer's_highest_heavy_atom_Å": 1.9, "bader_charge_of_the_bound_molecule_e": -0.03, "binding_energy_eV": {"r²SCAN+rVV10": -0.44, "rev-vdW-DF2": -0.32, "optB88-vdW": -0.5, "spread": "0.18 eV (41%)"}, "vibrations": "estimated", "desorption": {"log10_rate_constant_per_second": {"r²SCAN+rVV10": [12.6, "at once", "at once"], "rev-vdW-DF2": ["at once", "at once", "at once"], "optB88-vdW": [11.8, 12.8, "at once"]}}}, "fastest_reaction_by_r²SCAN+rVV10_at_250_C": {"doubts": ["Its top is a structure with the whole precursor held where its way in between the inhibitors was hardest in the learned potential.", "Some of these results are doubtful; see the notes after them."], "sort": "scission of its Hf–Cl bond", "vibrations": "from the clean face and estimated", "log10_prefactor_per_second_at_250_C": 12.5, "notes_on_the_results": {"doubts": ["A constrained structure stands in for its transition state, so its rate is rough. By r²SCAN+rVV10 at 250 °C its product mostly falls back, so its rate rests on the assumed further step, and would be higher if that is quicker.", "The search moved inhibitors by up to 2.5 Å across the face, and the energies include that. No barrier to those moves was calculated, so the layer may block more than this shows.", "Other bonds changed too, or an inhibitor was pushed up, and the energies include that."]}}}, "SiO₂": "It wasn't calculated, since this layer isn't shown to stay at any of these temperatures, by any of the methods."}, "precursor_on_a_layer_with_one_molecule_missing": {"O-covered Ru": {"cell": "1.76 nm², with 197 atoms in the slab and its layer, 2×2 k-points and a cutoff of 540 eV", "not_searched": ["No further reaction was searched, since in the learned potential the precursor reacts freely with the face itself."], "whole_molecule": {"held_by": "bonding of its Hf to the face's O, bonding of its Cl to the face's Ru and bonding of its Hf to the face's Ru", "shortest_distances_Å": {"its Hf to the face's Ru": 3.38, "its Cl to the face's Ru": 2.46, "its Hf to the face's O": 2.01}, "height_of_its_Hf_above_the_undisturbed_layer's_highest_heavy_atom_Å": -2.4, "bader_charge_of_the_bound_molecule_e": -0.11, "binding_energy_eV": {"r²SCAN+rVV10": -2.2, "rev-vdW-DF2": -1.77, "optB88-vdW": -2.05, "spread": "0.43 eV (20%)"}, "vibrations": "estimated", "desorption": {"log10_prefactor_per_second_at_250_C": 17.5, "log10_rate_constant_per_second": {"r²SCAN+rVV10": [-8.0, -3.1, 0.2], "rev-vdW-DF2": [-2.8, 1.1, 3.7], "optB88-vdW": [-6.2, -1.6, 1.4], "spread": [5.2, 4.2, 3.5]}}}}, "SiO₂": "It wasn't calculated, since this layer isn't shown to stay at any of these temperatures, by any of the methods."}, "comparison": {"about": "These are calculated steps on ideal slabs, and no forecast of whether or where a film grows, even where the methods agree. A rule that we built on such steps called 22 of 50 published cases of selective deposition rightly (44%), where always saying “no selectivity” gets 25. What follows comes from the same states as the rates above. The precursor's uptake is how often an empty site gains it for at least a second. Where the bound molecule stays that long, every collision is assumed to count, less any that a calculated saddle before that state turns back. Otherwise it's the collisions times the chance of its likeliest reaction that leaves its central atom there. It has a range where a product can fall back or carry that atom off, or where the whole molecule, if it ignored its neighbours, would fill most sites but leaves within a second, as the further step that uses that state up takes a second or no time. Where r²SCAN+rVV10 has a by-product leave within that second, its calculated exit is the further step, and gives no range. By our own criterion the inhibitor stays where a lone molecule takes the layer's form within 100 s at 100 Pa, and then can't return to the gas within a second. A form that loses an H to a metal, or an acidic one to a bare metallic nitride's N or a metal's adsorbed O (whose hop to the metal is assumed), stays instead unless it's over 0.2 eV uphill in free energy, with that H adsorbed or gone as H₂ at 0.1 Pa, and always where we lack the H's energy. The layer is then taken to be complete, unless heat removes one of its molecules, or takes one over the top of a scission on a metal (other than a β hydrogen's), within a second, which may only thin it, and the precursor then has no rate. Nor has it where a form that wouldn't last crosses such a top, or loses one of two fragments other than H, sooner than it returns to the gas. Otherwise, where no form stays the surface is taken to be clean, though a few molecules may still break there, and where only another form does, whose layer wasn't calculated, the precursor has no rate. A layer is full by our own cut-off on what a further molecule gains, and a missing molecule's site is as it was before the inhibitor came. Further bonds, cross-links and reactions of a molecule's leftover ligands are left out, and only a few sorts of loss were searched. A form that has given off a by-product is assumed not to return, though on a hydroxylated oxide it might, by taking a neighbouring OH's proton.", "the_inhibitor's_fate": {"O-covered Ru": {"note": "These leave out its decomposition, which has no calculated rate.", "r²SCAN+rVV10": ["stays unless it decomposes", "stays unless it decomposes", "stays unless it decomposes"], "rev-vdW-DF2": ["stays unless it decomposes", "stays unless it decomposes", "stays unless it decomposes"], "optB88-vdW": ["stays unless it decomposes", "stays unless it decomposes", "stays unless it decomposes"]}, "SiO₂": {"r²SCAN+rVV10": ["reacts too slowly to stay", "reacts too slowly to stay", "reacts too slowly to stay"], "rev-vdW-DF2": ["reacts too slowly to stay", "reacts too slowly to stay", "reacts too slowly to stay"], "optB88-vdW": ["reacts too slowly to stay", "reacts too slowly to stay", "reacts too slowly to stay"], "HSE06-D3(BJ)": ["reacts too slowly to stay", "reacts too slowly to stay", "reacts too slowly to stay"], "ωB97M-V": ["reacts too slowly to stay", "reacts too slowly to stay", "reacts too slowly to stay"]}}, "log10_of_the_precursor's_uptake_on_O-covered Ru_over_that_on_SiO₂": {"without the inhibitor": {"r²SCAN+rVV10": [0.0, 0.0, 0.0], "rev-vdW-DF2": [0.1, 0.4, 1.0], "optB88-vdW": [0.0, 0.0, 0.1], "spread": [0.1, 0.4, 1.0]}}, "at_250_C": {"the inhibitor": "By r²SCAN+rVV10, on O-covered Ru the inhibitor stays unless it decomposes, and on SiO₂ it reacts too slowly to stay. On O-covered Ru the layer's form lasts only if the H that it loses is carried off. On O-covered Ru no rate is given for the layer's loss by heat or H₂O. On SiO₂ the inhibitor would react in about 10^4.9 s, so a longer dose or a slightly lower barrier would leave some of it. On SiO₂ the inhibitor's own barrier is rough, as its top is no saddle.", "without the inhibitor": "By r²SCAN+rVV10, on O-covered Ru the precursor binds by 2.8 eV and stays, and is assumed to be taken up at every collision, which is an upper limit, as any barrier on its way in is left out. On SiO₂ the precursor is taken up by reacting (O–H* + HfCl₄ → O–HfCl₃* + HCl), at about 10^4 s⁻¹. Its calculated uptake is within tenfold on the two by all 3 methods. It's over 1 s⁻¹ on both by all 3 methods."}}, "run_times": {"about": "Measured hours of all the calculations that this pair draws on, most of which other records share. A card is a GPU.", "programs": ["dft", "dft", "PET-MAD-S 1.6.0", "dft-python", "simple-dftd3 1.7"], "r²SCAN+rVV10": {"core_hours": 1356.23}, "rev-vdW-DF2": {"core_hours": 259.69}, "optB88-vdW": {"core_hours": 252.46}, "HSE06-D3(BJ)": {"core_hours": 2.75, "card_hours": 0.1}, "ωB97M-V": {"core_hours": 6.97, "card_hours": 0.2}, "searches, and other runs": {"core_hours": 577.68, "card_hours": 0.2}}}